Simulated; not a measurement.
{"formula": "Tl2CdBr2Cl2", "space_group": "Ama2", "property": "orbital make-up of the electronic states", "method": {"name": "r²SCAN+rVV10, with Löwdin's projections of the states", "program": "our DFT code", "known_error": "In our tests on 61 crystals, our DFT code and VASP agreed within 0.05 eV on a centre and 1 point on a share nine times in ten, but another choice of orbitals often changes a share by 10 to 60% of itself, and typically moves a centre by 0.1 eV, or by 0.3 for an early metal's d and 0.7 for a metal's p."}, "notes": ["Our DFT code projects the states on free atoms' orbitals, made orthogonal by Löwdin's method, and our own script averages over energy, so counts and shares are approximate.", "A shell's centre is the mean energy of the middle 80% of its filled states, over all its element's atoms, and its marks are the means around their 10% and 90% points. Its count includes its share of the bonds, so a formally empty shell has one too.", "In our tests against measurement (in arXiv:1505.05245 and arXiv:2007.11150), r²SCAN put the d states of Zn and Cd 1.6 to 3.2 eV too high.", "Energies are from the valence-band top, and states are counted down to −17 eV. A shell may have gaps between its marks, so its centre is a mean and needn't be a level. Weight in a distant band can pull a mark far out, and the centre too.", "The shares of the highest filled and the lowest empty state are means over any states that are degenerate with them. Those within 0.3 eV can differ, since a flatter band nearby can outweigh that state.", "The rest of the states lies in shells that aren't named, such as most elements' outer s, or in no orbital, as between the atoms. Most metals' empty p shells aren't projected on, so their neighbours' counts and shares take in part of that weight.", "These states are calculated without spin–orbit coupling, which would split Br 4p and Tl 6p.", "The remaining notes are on the crystal's structure and ground state.", "Without spin–orbit coupling, the gap in r²SCAN+rVV10 of a halide of Tl or Pb is typically about 10% too narrow.", "With spin–orbit coupling a gap in r²SCAN+rVV10 is usually too narrow, so it needn't be nearer the real one than the gap without."], "values": {"filled_shells": {"Tl 6s": {"electrons_per_atom": 1.9, "centre_eV": -3.43, "lower_mark_eV": -4.9, "upper_mark_eV": -0.5}, "Tl 6p": {"electrons_per_atom": 0.8, "centre_eV": null, "lower_mark_eV": null, "upper_mark_eV": -1.5}, "Cd 4d": {"electrons_per_atom": 10.0, "centre_eV": -7.58, "lower_mark_eV": -7.7, "upper_mark_eV": -7.2}, "Br 4p": {"electrons_per_atom": 5.5, "centre_eV": -1.68, "lower_mark_eV": -3.6, "upper_mark_eV": -0.7}, "Cl 3p": {"electrons_per_atom": 5.5, "centre_eV": -2.25, "lower_mark_eV": -4.2, "upper_mark_eV": -1.1}}, "shares_within_0.3_eV_of_the_valence_band_top_percent": {"Br 4p": 44, "Tl 6s": 31, "Cl 3p": 22, "Tl 6p": 1, "the rest": 1}, "shares_within_0.3_eV_of_the_conduction_band_bottom_percent": {"Tl 6p": 71, "Br 4p": 5, "Cl 3p": 4, "Tl 6s": 1, "the rest": 19}, "shares_of_the_highest_filled_state_percent": {"Br 4p": 42, "Tl 6s": 33, "Cl 3p": 23, "Tl 6p": 1, "the rest": 1}, "shares_of_the_lowest_empty_state_percent": {"Tl 6p": 81, "Cl 3p": 4, "Tl 6s": 2, "the rest": 13}}, "structure": {"cell": {"a": 10.73, "b": 10.354, "c": 7.835}, "sites": [["Tl", "4a", 0, 0, 0], ["Tl", "4b", 0.25, 0.219, 0.4659], ["Cd", "4b", 0.25, 0.2908, 0.9713], ["Br", "8c", 0.0459, 0.2987, 0.1505], ["Cl", "4b", 0.25, 0.0787, 0.8152], ["Cl", "4b", 0.25, 0.4656, 0.7544]], "relaxed_in": "r²SCAN+rVV10", "starting_structure": "a calculated one, made by putting other elements into a structure from the Materials Project or the Crystallography Open Database and relaxing it with the learned potential PET-OMat"}, "ground_state": {"method": "r²SCAN+rVV10", "program": "our DFT code", "energy_above_hull_meV_per_atom": 49, "magnetic_order": "none"}, "notes_on_the_results": {"notes": ["Part of Tl 6p lies far down, among the s bands, which pull its lower mark down to −14.5 eV, and can pull its centre too, which comes out at −4.75 eV, so neither is given as a value."]}, "run_times": {"this_property": ["Our DFT code, r²SCAN+rVV10 single point with density of states (14 atoms, 48 k-points, 486-point k-mesh for the density of states): 70 s on 16 vCPUs (Intel Xeon)."]}}